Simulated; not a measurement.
{"formula": "KPbMgCl6", "space_group": "P-31c", "property": "refractive index and optical absorption", "method": {"name": "r²SCAN+rVV10 by independent particles, moved to HSE06's gap, without excitons, local fields, phonons or spin–orbit coupling", "program": "dft", "known_error": "We have no test on magnets, and in our tests on 54 other crystals with direct gaps over 1.2 eV, it missed the refractive index measured below the gap by 3% on average."}, "notes": ["The onsets share the error of HSE06's gap. We have no test on such magnets, and in our tests on 44 magnetic insulators of 3d metals HSE06 missed the measured gap by 0.7 eV on average.", "The remaining notes are on the crystal's structure and ground state.", "r²SCAN+rVV10 can choose the wrong magnetic order, or give one to a crystal that really has none."], "caution": "Some of these results are doubtful; see the notes after them.", "structure": {"cell": {"a": 6.757, "c": 13.187}, "sites": [["K", "2b", 0, 0, 0], ["Pb", "2c", "1/3", "2/3", 0.25], ["Mg", "2d", "2/3", "1/3", 0.25], ["Cl", "12i", 0.023, 0.3811, 0.6372]], "relaxed_in": "r²SCAN+rVV10", "starting_structure": "a calculated one from the Alexandria database"}, "values": {"refractive_index_at_long_wavelengths": 1.94, "electronic_permittivity": 3.75, "refractive_index_at_589_nm": 2.31, "refractive_index_at_589_nm_by_polarisation": {"across c": 2.38, "along c": 2.18}, "birefringence_at_long_wavelengths": 0.166, "birefringence_at_589_nm": 0.295, "abbe_number": null, "onset_of_direct_absorption_at_1_per_μm_eV": 0.91, "onset_above_band_gap_eV": 0.06, "onset_of_direct_absorption_at_10_per_μm_eV": 0.94, "direct_absorption_at_589_nm_per_μm": 0.91, "efficiency_of_an_ideal_solar_cell_0.5_μm_thick_by_direct_absorption_percent": 8.2}, "ground_state": {"method": "r²SCAN+rVV10", "program": "dft", "energy_above_hull_meV_per_atom": 74, "magnetic_order": "antiferromagnetic", "kind_of_order_is_decided_in_this_method": false}, "notes_on_the_results": {"notes": ["Every transition is moved up by 0.53 eV, which makes the least direct gap 0.91 eV, as in HSE06. The band gap in HSE06 is 0.85 eV, and without phonons nothing is absorbed between the two.", "The transition across r²SCAN+rVV10's least direct gap is forbidden or nearly so: its Kane energy 2|p|²/m is under 0.01 eV. No transition at that point up to 3.0 eV higher has a mean Kane energy of 1 eV. But absorption is strong just above that gap, so the transition across the least direct gap doesn't describe the edge.", "The polarisations' onsets lie close together: their spread, from where one reaches 1 per μm to where all do, is 0.01 eV.", "Up to 8 eV, the mean ε₂, smoothed by 0.1 eV, has peaks of 2.6 at 2.6 eV, 3.3 at 4.3 eV, 2.2 at 6.0 eV and 5.7 at 7.8 eV.", "Light of 589 nm lies above the direct gap, so the index there is the real part of a complex one, which we haven't tested and which can change fast with the wavelength. The mean index rises by 0.2084 from 656 to 486 nm, for an Abbe number of 6.4, which doesn't count, since the crystal absorbs at or near those wavelengths.", "Sunlight (AM1.5G) offers 52.4 mA/cm² above the band gap of 0.85 eV, of which a film 500 nm thick on a mirror, with no reflection at its front, absorbs 16.8 by direct transitions. With only the radiative loss of a perfect absorber with that gap, a film's efficiency would be 8.2%. That is as uncertain as the absorption near the edge.", "The shift exceeds the gap that it corrects, so the strength of the absorption near the edge is uncertain. Where that absorption is strong, the index is uncertain too, even at long wavelengths. In a magnet one shift for all transitions is crude, and those within an ion's own shell, which colour many such crystals, are missing. If p, d or f levels of Pb form a band edge, spin–orbit coupling mixes them, which can brighten a weak or forbidden transition, though not one that parity forbids.", "The order of its spins splits polarisations that the given structure makes alike, so the spread of the onsets is unsure, and the birefringence may owe something to that order.", "The remaining notes are on the crystal's structure and ground state.", "The magnetic order is undecided, since the lowest states are too close to rank with confidence.", "The gap depends on the order: in r²SCAN+rVV10 and on the same k-points, another state, with a net moment of 1.0 μB per formula unit, has a gap that is 0.14 eV narrower.", "The ground state's band edges weren't searched for again with spin–orbit coupling, so its gap with that may be too wide.", "In r²SCAN+rVV10, a gap as narrow as this crystal's is often half the real one, or less.", "By the formula's charges, its Pb has a partly filled s shell, so in the real crystal those ions may split into two valences, and have no moments. In our tests the lowest forms of BaBiO₃, SrBiO₃ and BiO₂ had two Bi sites and no moments."]}, "run_times": {"this_property": ["HSE06 single point with band energies (36 atoms, 6 k-points, bands at 8 k-points, spin-polarised): 1.8 min on 32 vCPUs (AMD EPYC).", "r²SCAN+rVV10 single point with independent-particle optics (36 atoms, 54 k-points, 333 bands, k·p interpolation between the k-points, spin-polarised): 5.6 min on 16 vCPUs (Intel Xeon).", "r²SCAN+rVV10 single point with independent-particle optics (36 atoms, 54 k-points, 1 k-point for the optics, 46 empty bands, spin-polarised): 98 s on 16 vCPUs (Intel Xeon).", "Together these used 2.9 vCPU-hours."]}}